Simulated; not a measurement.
{"formula": "Y4CoPt", "space_group": "C2/c", "property": "magnetic moments under pressure", "method": {"name": "r²SCAN, from cells of slightly less and more volume with the shape and atoms relaxed, at 0 K", "program": "dft", "known_error": "In our tests of r²SCAN on three strongly magnetic metals, the net moment's fall with pressure was within 12% of the measured one in two of them, but three times too small in YFe₂, and in 29 crystals whose d ln m/d ln V was 1 or more, another meta-GGA found no magnetic order in half, and typically differed by a factor of two in the rest."}, "notes": ["The values leave out spin–orbit coupling.", "The remaining notes are on the crystal's structure and ground state.", "r²SCAN puts the magnetic metals Cr, Fe and Co too low in energy beside many of their compounds, so one that has been made can seem unstable, most of all where that element is among its competing phases.", "r²SCAN can give a metal moments that are too large, or that the real one lacks, and can choose the wrong order."], "values": {"log_moment_slope_with_log_volume": 1.44, "hydrostatic_bulk_modulus_GPa": 53.9}, "structure": {"cell": {"a": 8.892, "b": 13.054, "c": 6.318, "beta": 123.96}, "sites": [["Y", "8f", 0.1267, 0.1758, 0.0989], ["Y", "8f", 0.2032, 0.438, 0.2706], ["Co", "4e", 0, 0.9999, 0.25], ["Pt", "4e", 0, 0.6353, 0.25]], "relaxed_in": "r²SCAN", "starting_structure": "a calculated one from the Alexandria database"}, "ground_state": {"method": "r²SCAN", "program": "dft", "energy_above_hull_meV_per_atom": 64, "magnetic_order": "antiferromagnetic"}, "notes_on_the_results": {"notes": ["With 2% less and more volume (steps of 0.02 in ln V), and the shape and atoms relaxed, in the same magnetic order, the pressure changes by +1.12 and −1.04 GPa, which is a bulk modulus of 53.9 GPa. Each 1% of volume changes a by 0.36%, b by 0.41% and c by 0.38%, and the angles too.", "The integral of the spin density's size, which is 0.56 μB per atom, changes by −2.81% when squeezed and by +2.95% when stretched, so d ln m/d ln V is 1.44."]}, "run_times": {"this_property": ["r²SCAN relaxation in a fixed cell, 7 runs (24 atoms, 144 k-points, spin-polarised): from 76 s (2 steps) to 5.2 min (4 steps) on 16 vCPUs, summing to 18 min."]}}